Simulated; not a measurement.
{"formula": "CrReO4", "space_group": "C2/m", "property": "a calculation that gave no result", "of": {"calculation": "the phonons' Boltzmann equation", "settings": {"functional": "r2SCAN+U", "temperature": 300, "grain": 100}}, "method": {"name": "the phonons' Boltzmann equation, for the crystal as relaxed in r²SCAN+U (U = 1 eV on Cr)", "program": "dft"}, "notes": ["The remaining notes are on the crystal's structure and ground state.", "A non-collinear magnetic order, of which none was calculated, may be lower.", "The magnetic orders were compared without spin–orbit coupling, which is strong on Re, and can change which is lowest.", "r²SCAN+U can choose the wrong magnetic order, or give one to a crystal that really has none."], "caution": "The crystal's structure or ground state is in some doubt; see the notes after the results.", "structure": {"cell": {"a": 9.274, "b": 5.685, "c": 4.685, "beta": 92.22}, "sites": [["Cr", "4i", 0.2378, 0, 0.5077], ["Re", "4g", 0, 0.2772, 0], ["O", "4i", 0.094, 0, 0.8123], ["O", "4i", 0.3828, 0, 0.2138], ["O", "8j", 0.145, 0.2609, 0.2987]], "relaxed_in": "r²SCAN+U (U = 1 eV on Cr)", "starting_structure": "a measured one from the Crystallography Open Database"}, "ground_state": {"method": "r²SCAN+U", "program": "dft", "energy_above_hull_meV_per_atom": 0, "magnetic_order": "antiferromagnetic"}, "notes_on_the_results": {"notes": ["The conductivity isn't settled, since in 1 of the first 2 pairs of displaced supercells the electrons settled with other magnetic moments than the crystal's at rest. The supercells have other k-points and another smearing than the ground state, which can change a metal's moments too.", "The remaining notes are on the crystal's structure and ground state.", "An atom of Cr has a shortest bond of 1.94 Å, against 1.78 in the starting structure. So it may have ended in a higher spin state than the real crystal's, and then the structure, moments and gap aren't the real one's.", "In its magnetic order, a distortion strains the crystal by up to 0.3% and shifts atoms by up to 0.01 Å, which is averaged out in the structure that is given.", "The crystal comes out as a metal with its U, which suits insulators: a U favours moments, and an order of charges or orbitals that would open a gap can be missed."]}, "run_times": {"this_calculation": ["Drawing of randomly displaced supercells: 3 s on 4 vCPUs (AMD EPYC).", "r²SCAN+U single point, 4 runs (spin-polarised): from 2.1 min to 6.9 min (both of those: 72 atoms, 36 k-points) on 16 vCPUs (AMD EPYC), summing to 17 min.", "Together these used 4.4 vCPU-hours."]}}